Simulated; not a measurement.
{"formula": "PtAuGa", "space_group": "Imm2", "property": "Bader charges", "method": {"name": "r²SCAN, with Bader's analysis of the density", "program": "our DFT code", "known_error": "In our tests on over 100 crystals, our DFT code's and VASP's mean charges of an element differed by 0.01 e in the median, and by about 0.3 e at most, in perchlorates, where our DFT code's match a calculation with all the electrons."}, "notes": ["Sites are numbered by element in the order of the structure's list, and are given only where an element's atoms differ by 0.05 e or more.", "A Bader charge is not an oxidation state: in a salt it's usually smaller, and in an alloy it also counts how the atoms share the space.", "Our own script averages the atoms' charges, and gives any maximum of the density on a bond between two like atoms of a non-metal or metalloid to those atoms.", "Electrons between the atoms, as in an electride, count as an atom's unless the density has a maximum there.", "The values leave out spin–orbit coupling."], "values": {"mean_charges_e": {"Pt": -0.62, "Au": -0.24, "Ga": 0.86}, "charges_of_unlike_sites_e": {"Pt1": -0.47, "Pt2": -0.7, "Au1": -0.2, "Au2": -0.26}, "mean_basin_volumes_Å3": {"Pt": 19.3, "Au": 20.6, "Ga": 11.9}}, "structure": {"cell": {"a": 4.001, "b": 12.638, "c": 6.145}, "sites": [["Pt", "2a", 0, 0, 0], ["Pt", "4d", 0, 0.3355, 0.461], ["Au", "2b", 0, 0.5, 0.8245], ["Au", "4d", 0, 0.1295, 0.5996], ["Ga", "2b", 0, 0.5, 0.2339], ["Ga", "4d", 0, 0.1887, 0.1912]], "relaxed_in": "r²SCAN", "starting_structure": "a calculated one from the Alexandria database"}, "ground_state": {"method": "r²SCAN", "program": "our DFT code", "energy_above_hull_meV_per_atom": 109, "magnetic_order": "none"}, "run_times": {"this_property": ["Our DFT code, r²SCAN single point with Bader charges (9 atoms, 576 k-points): 82 s on 4 vCPUs (Intel Xeon)."]}}